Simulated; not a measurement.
{"formula": "Mg3Ta6O11", "space_group": "P-3m1", "property": "relaxed structure and formation energy", "method": {"name": "r²SCAN", "program": "dft", "known_error": "On oxides and halides in our tests, it missed measured formation enthalpies by 0.07 eV per atom and volumes by 1% on average. Its competing phases and elements may have used one too. Put on one zero, their energies agreed within 0.13 meV per atom in nine of ten, but about one magnetic run in fifty ended in another state."}, "notes": ["A learned potential took the relaxation's first steps, and DFT finished it. No distortion of lower symmetry was looked for, except any that an order of spins or orbitals brings, so the crystal may be unstable against one.", "The values with spin–orbit coupling rest on a further run, with no atom moved. All the others leave it out.", "The hull is built from a list of measured and predicted phases of these elements, in the same method. Most of those were relaxed by a learned potential and then loosely by DFT, which in a few left the potential's cell as it was.", "In our tests the cohesive energies of 22 transition metals missed by 0.4 eV per atom on average, and a compound carries its elements' errors in proportion.", "A label such as Mg1 counts that element's sites, in the structure's order.", "The formation energy is relative to hcp Mg, bcc Ta and O₂ molecules.", "Our list of phases has no other structure of this formula, so none was compared.", "With spin–orbit coupling a gap in r²SCAN is usually too narrow, so it needn't be nearer the real one than the gap without."], "caution": "Some of these results are doubtful; see the notes after them.", "structure": {"cell": {"a": 6.043, "c": 7.466}, "sites": [["Mg", "1a", 0, 0, 0], ["Mg", "2d", "1/3", "2/3", 0.0744], ["Ta", "6i", 0.1532, 0.8468, 0.6519], ["O", "2d", "1/3", "2/3", 0.8091], ["O", "3f", 0.5, 0, 0.5], ["O", "6i", 0.1563, 0.8437, 0.1725]], "relaxed_in": "r²SCAN", "before_relaxation": {"source": "a guess, made by putting other elements into another crystal's structure, and relaxing or resizing it with learned potentials", "space_group": "P-3m1", "cell": {"a": 6.041, "c": 7.462}, "sites": [["Mg", "1a", 0, 0, 0], ["Mg", "2d", "1/3", "2/3", 0.076], ["Ta", "6i", 0.1536, 0.8464, 0.6513], ["O", "2d", "1/3", "2/3", 0.8092], ["O", "3f", 0.5, 0, 0.5], ["O", "6i", 0.1558, 0.8442, 0.1735]]}}, "values": {"formation_energy_eV_per_atom": -2.681, "energy_above_hull_meV_per_atom": 6, "cohesive_energy_eV_per_atom": 6.89, "band_gap_eV": 0.67, "gap_is_direct": false, "least_direct_gap_eV": 1.1, "density_g_per_cm3": 9.38, "volume_Å3_per_atom": 11.81, "magnetic_order": "none", "formation_energy_with_spin_orbit_eV_per_atom": -2.675, "band_gap_with_spin_orbit_eV": 0.51, "least_direct_gap_with_spin_orbit_eV": 1.06, "dimensions_of_bonding": 3, "is_polar": false, "nearest_neighbours_Å": {"Mg–O": 1.98, "Ta–O": 2.08}, "neighbours": {"Mg1": "6 O at 2.08 Å [MgO₆ octahedron, angles 86 to 94°]", "Mg2": "4 O (1 at 1.98 and 3 at 1.99 Å) [MgO₄ tetrahedron]", "Ta": "5 O (2 at 2.08, 2 at 2.14 and 1 at 2.22 Å) and 4 Ta at 2.78 Å [TaO₅ square pyramid]", "O1": "1 Mg at 1.98 Å and 3 Ta at 2.22 Å", "O2": "4 Ta at 2.14 Å", "O3": "2 Mg at 1.99 and 2.08 Å and 2 Ta at 2.08 Å"}, "shortest_distances_of_other_pairs_Å": {"Mg–Ta": 3.05, "Mg–Mg": 3.53}, "lowest_mixture_of_other_formulas": [{"formula": "MgTa2O6", "space_group": "Pbcn", "share_of_atoms": 0.51, "formation_energy_eV_per_atom": -3.141, "structure_is_by_analogy": true}, {"formula": "Mg4Ta2O9", "space_group": "P-3c1", "share_of_atoms": 0.35, "formation_energy_eV_per_atom": -3.098, "structure_is_from": "the Materials Project"}, {"formula": "Ta", "space_group": "P-42_1m", "share_of_atoms": 0.14, "formation_energy_eV_per_atom": -0.01, "lies_below_the_elements_reference": true, "structure_is_from": "the Materials Project"}], "energy_above_that_mixture_meV_per_atom": 6}, "notes_on_the_results": {"notes": ["With a gap as narrow as this crystal's, r²SCAN can put the wrong valley lowest, as it does in Ge.", "Through its 6 O, Mg1 shares edges with 6 Ta, and corners with 6 Mg (Mg–O–Mg 120°). Through its 4 O, Mg2 shares corners with 3 Mg (Mg–O–Mg 120°) and 9 Ta. Through its 5 O, Ta shares edges with 1 Mg and 2 Ta, and corners with 3 Mg and 6 Ta (Ta–O–Ta 81 to 180°).", "The MgTa₂O₆ in the mixture lies 6 meV per atom below a measured form, which is in space group P4_2/mnm (COD 2002433).", "The relaxed crystal is itself among the listed phases, one built by analogy with a form of Mg₃Nb₆O₁₁.", "No lower state came from starting with parallel or opposed spins.", "The band gap is indirect, from Γ to L. The least direct gap lies at a point near k = (0.29, 0.26, 0.49). Here k is in the reciprocal axes of the conventional cell.", "At its size, the gap in r²SCAN is typically 20 to 40% too narrow, by our tests, and can be under half the real one."]}, "run_times": {"relaxation_and_ground_state": ["The learned potential PET-MAD, first guess at the structure, which DFT may not use (20 atoms): 11 s on 4 vCPUs (Intel Xeon).", "r²SCAN single point, 4 runs (20 atoms): from 8 s (4×4×4 k-mesh, light settings) to 13 s (144 k-points) on 4 vCPUs (AMD EPYC), summing to 42 s.", "r²SCAN single point (20 atoms, 4×4×4 k-mesh, spin-polarised, light settings): 9 s on 16 vCPUs (AMD EPYC).", "r²SCAN relaxation (20 atoms, 100 k-points, 6 steps): 8 s on 16 vCPUs (AMD EPYC).", "r²SCAN single point with band energies, 2 runs (20 atoms, 5×5×5 k-mesh): 9 s (bands at 51 k-points) and 16 s (bands at 84 k-points) on 16 vCPUs.", "r²SCAN single point with band energies (20 atoms, 5×5×5 k-mesh, bands at 21 k-points): 14 s on 4 vCPUs (AMD EPYC).", "r²SCAN+SOC single point with band energies, 2 runs (20 atoms, 4×4×4 k-mesh): 13 s (bands at 11 k-points) and 13 s (with a search for the band edges over many further k-points) on 16 vCPUs (AMD EPYC).", "Together these used 23 vCPU-minutes."]}}